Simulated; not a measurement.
{"formula": "Na3Bi3PaSe8", "space_group": "R-3m", "property": "a calculation that gave no result", "of": {"calculation": "an absorption spectrum", "settings": {"gap": "HSE06", "wavelength": 589, "thickness": 500}}, "method": {"name": "an absorption spectrum, for the crystal as relaxed in r²SCAN+rVV10", "program": "dft"}, "notes": ["The remaining notes are on the crystal's structure and ground state.", "Few compounds of Pa have been made, so a missing competing phase is likelier than usual.", "A partly filled 5f shell has several states in r²SCAN, and a calculation can end in one that is up to 0.1 eV per atom above the lowest, with another gap and another ranking of the magnetic orders.", "The ground state leaves out spin–orbit coupling, which may narrow or close its gap.", "Without spin–orbit coupling, the gap in r²SCAN+rVV10 of a compound of Pb, Bi or Po can be far wider than the real one, as it is in PbTe and Bi₂Te₃.", "With spin–orbit coupling a gap in r²SCAN+rVV10 is usually too narrow, so it needn't be nearer the real one than the gap without.", "r²SCAN+rVV10 can choose the wrong magnetic order, or give one to a crystal that really has none."], "caution": "The crystal's structure or ground state is in some doubt; see the notes after the results.", "structure": {"cell": {"a": 8.374, "c": 20.841}, "sites": [["Na", "9d", 0.5, 0, 0.5], ["Bi", "9e", 0.5, 0, 0], ["Pa", "3a", 0, 0, 0], ["Se", "6c", 0, 0, 0.2523], ["Se", "18h", 0.1633, 0.8367, 0.0784]], "relaxed_in": "r²SCAN+rVV10", "starting_structure": "a calculated one from the Alexandria database"}, "ground_state": {"method": "r²SCAN+rVV10", "program": "dft", "energy_above_hull_meV_per_atom": 20, "magnetic_order": "antiferromagnetic", "kind_of_order_is_decided_in_this_method": false}, "notes_on_the_results": {"notes": ["It was stopped before it finished.", "The remaining notes are on the crystal's structure and ground state.", "The ground state's moments on protactinium are the spins alone, without the orbital moments that spin–orbit coupling brings. The real moments on protactinium, and their order, may be quite different, or they may vanish.", "The magnetic order is undecided, since the lowest states are too close to rank with confidence. The spins lie 8.4 Å or more apart and hardly couple, so they would be paramagnetic at all but the lowest temperatures.", "The gap depends on the order: in r²SCAN+rVV10 and on the same k-points, another state, with a net moment of 1.0 μB per formula unit, has a gap that is 0.06 eV narrower."]}, "run_times": {"this_calculation": ["r²SCAN+rVV10 single point with independent-particle optics, unfinished (30 atoms, 64 k-points, 173 empty bands, spin-polarised): 5.0 h on 16 vCPUs (Intel Xeon)."]}}